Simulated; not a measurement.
{"formula": "AuScS2", "space_group": "P2/c", "property": "refractive index and optical absorption", "method": {"name": "r²SCAN by independent particles, moved to HSE06's gap, without excitons, local fields, phonons or spin–orbit coupling", "program": "dft", "known_error": "In our tests on 54 crystals with direct gaps over 1.2 eV, it missed the refractive index measured below the gap by 3% on average, while Abbe numbers were about a quarter too high, and absorption near the edge was often only half the measured."}, "notes": ["If p, d or f levels of Au form a band edge, spin–orbit coupling mixes them, which can shrink the spread between polarisations.", "The onsets share the error of HSE06's gap. In our tests on 150 semiconductors to which it gave 1 to 4 eV, HSE06 missed the measured gap by 0.3 eV on average, and was up to about 1 eV too narrow in ionic ones.", "Coordinates of k are in the reciprocal axes of the conventional cell.", "The remaining notes are on the crystal's structure and ground state.", "The gap in r²SCAN is typically 20 to 30% too narrow, by our tests."], "caution": "Some of these results are doubtful; see the notes after them.", "structure": {"cell": {"a": 7.023, "b": 3.821, "c": 6.576, "beta": 100.47}, "sites": [["Au", "2a", 0, 0, 0], ["Sc", "2f", 0.5, 0.2351, 0.25], ["S", "4g", 0.3027, 0.2557, 0.5443]], "relaxed_in": "r²SCAN", "starting_structure": "a calculated one from the Alexandria database"}, "values": {"refractive_index_at_long_wavelengths": 2.69, "electronic_permittivity": 7.26, "refractive_index_at_589_nm": 2.98, "refractive_index_at_589_nm_by_polarisation": {"along b": 2.84, "perpendicular to the ab plane": 2.92, "along a": 3.17}, "birefringence_at_long_wavelengths": 0.251, "birefringence_at_589_nm": 0.331, "abbe_number": null, "onset_of_direct_absorption_at_1_per_μm_eV": 2.53, "onset_above_band_gap_eV": 0.67, "onset_of_direct_absorption_at_10_per_μm_eV": 2.73, "direct_absorption_at_589_nm_per_μm": 0, "efficiency_of_an_ideal_solar_cell_0.5_μm_thick_by_direct_absorption_percent": 8.1}, "ground_state": {"method": "r²SCAN", "program": "dft", "energy_above_hull_meV_per_atom": 47, "magnetic_order": "none"}, "notes_on_the_results": {"notes": ["Every transition is moved up by 0.79 eV, which makes the least direct gap 2.53 eV, as in HSE06. The band gap in HSE06 is 1.86 eV, and without phonons nothing is absorbed between the two.", "The transition across r²SCAN's least direct gap, at a point near k = (0.54, 0.49, −0.41), is allowed: its Kane energy 2|p|²/m is 1.01 eV, as a mean over polarisations.", "Some polarisation reaches 1 per μm at 2.53 eV, and at 2.69 eV all of them do, a spread of 0.16 eV. The first polarisation lies at 12° from a and the last at 21° from c, 89° apart.", "Up to 10 eV, the mean ε₂, smoothed by 0.1 eV, has peaks of 7.9 at 4.0 eV and 10 at 5.4 eV.", "The mean index rises by 0.4939 from 656 to 486 nm, for an Abbe number of 4.0, which doesn't count, since the crystal absorbs at or near those wavelengths.", "Sunlight (AM1.5G) offers 18.0 mA/cm² above the band gap of 1.86 eV, of which a film 500 nm thick on a mirror, with no reflection at its front, absorbs 5.8 by direct transitions. With only the radiative loss of a perfect absorber with that gap, a film's efficiency would be 8.1%. With so indirect a gap a real film also absorbs with a phonon's help, as silicon does, and could be far more efficient.", "Spin–orbit coupling, which is left out, narrows the least direct gap by 0.16 eV, and may move the onsets by as much."]}, "run_times": {"this_property": ["HSE06 single point with band energies (8 atoms, 105 k-points, bands at 8 k-points): 34 s on 16 vCPUs (Intel Xeon).", "r²SCAN single point with independent-particle optics (8 atoms, 100 k-points, 50-point k-mesh for the optics, 86 bands, k·p interpolation between the k-points): 45 s on 4 vCPUs (Intel Xeon).", "r²SCAN single point with independent-particle optics (8 atoms, 100 k-points, 1 k-point for the optics, 24 empty bands): 17 s on 4 vCPUs (Intel Xeon).", "Together these used 13 vCPU-minutes."]}}